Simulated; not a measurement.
{"formula": "LaAgTe2", "space_group": "P-42_1m", "property": "effective masses", "method": {"name": "r²SCAN+rVV10 without spin–orbit coupling or phonons, as the bare bands' conductivity masses, averaged over each edge's carriers at 300 K", "program": "The DFT code and BoltzTraP2 26.3.1", "known_error": "In our tests against HSE06 with spin–orbit coupling, r²SCAN's mean masses were 8% off for the electrons of 12 semiconductors and 13% off for the holes of nine, which were mostly too light."}, "notes": ["A carrier's mass is the harmonic mean over directions.", "The distance to the next band is the least at one k-point, among the states within 0.1 eV of the edge.", "The remaining notes are on the crystal's structure and ground state.", "r²SCAN+rVV10 puts Cu's and Ag's filled d levels too high, so such a compound's gap is typically 0.6 to 1.1 eV too narrow, and can close."], "structure": {"cell": {"a": 7.34, "c": 4.893}, "sites": [["Ag", "2a", 0, 0, 0], ["La", "2c", 0, 0.5, 0.2195], ["Te", "4e", 0.2007, 0.7007, 0.7323]], "relaxed_in": "r²SCAN+rVV10", "starting_structure": "a calculated one from the Alexandria database"}, "values": {"electron_mass_mₑ": 0.38, "electron_masses_by_direction_mₑ": {"in the ab plane": 0.4, "along c": 0.33}, "electron_density_of_states_mass_mₑ": 0.35, "effective_density_of_conduction_states_at_300_K_per_cm3": 5.3e+18, "conduction_bottom_at": "Γ", "distance_to_the_next_conduction_band_eV": 0.3, "hole_mass_mₑ": 0.55, "hole_masses_by_direction_mₑ": {"in the ab plane": 0.68, "along c": 0.39}, "hole_density_of_states_mass_mₑ": 0.55, "effective_density_of_valence_states_at_300_K_per_cm3": 1e+19, "valence_top_at": "Γ", "distance_to_the_next_valence_band_eV": 0.19}, "ground_state": {"method": "r²SCAN+rVV10", "program": "dft", "energy_above_hull_meV_per_atom": 85, "magnetic_order": "none"}, "notes_on_the_results": {"notes": ["The remaining notes are on the crystal's structure and ground state.", "Another structure of this formula, one from Alexandria in space group P2_1/c, lies 79 meV per atom below the crystal."]}, "run_times": {"this_property": ["r²SCAN+rVV10 single point with band energies, 2 runs (8 atoms, 45 k-points): 22 s (bands at 29 k-points) and 23 s (bands at 33 k-points) on 4 vCPUs (Intel Xeon).", "r²SCAN+rVV10 single point with band energies, 4 runs (8 atoms, 45 k-points): from 12 s (bands at 121 k-points) to 28 s (bands at 320 k-points) on 16 vCPUs, summing to 80 s.", "BoltzTraP2, band interpolation and Boltzmann transport (8 atoms, 6 bands, 280 irreducible k-points): 6 s on 4 vCPUs (AMD EPYC).", "Together these used 25 vCPU-minutes."]}}